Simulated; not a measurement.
{"formula": "BeO", "space_group": "P4_2/mnm", "property": "point defect", "of": {"defect": "Cu on Be's site"}, "method": {"name": "HSE06 supercell at one k-point, with the atoms held where r²SCAN left them after a search in PBEsol, and corrected for its size", "program": "VASP 6.6.1, with our DFT code for the band gap and the permittivities, and pydefect 0.10.1 for the correction", "known_error": "Only two deep acceptors' levels were checked, which were 0.06 and 0.13 eV deeper than measured."}, "notes": ["Charges from +3 to −3 were calculated, in a supercell of 128 atoms whose images lie 10.7 Å apart. There, at one mean-value k-point, away from Γ, VASP relaxed 23 defect structures with PBEsol, and then, with r²SCAN, the best at each charge that the defect held. A relaxation stops, often at its first step in the second functional, once it is predicted to gain under 4 meV more in the first or 8 meV in the second, and that gain is counted. One that runs out of steps may have up to 50 meV left. The size correction (after Kumagai and Oba) uses a static permittivity of 5.7 to 7.3 by axis.", "Where Cu has a partly filled d or f shell, its levels are less sure, since its structures and spins are r²SCAN's, and a hybrid too can misplace such a shell.", "Each charge's spin was chosen in PBEsol, at a k-point that splits degenerate levels, so a higher one may be the true one. Only the nearest neighbours are listed, so longer bonds may be left out.", "The remaining notes are on the crystal's structure and ground state.", "A real form can lie above another if it is made at high pressure or temperature. DFT can also misrank two forms, as r²SCAN puts rutile above anatase, and hcp Co above bcc.", "The gap in r²SCAN is typically 20 to 30% too narrow, by our tests."], "caution": "Some of these results are doubtful; see the notes after them.", "structure": {"cell": {"a": 4.604, "c": 2.683}, "sites": [["Be", "4f", 0.1733, 0.1733, 0], ["O", "4g", 0.1889, 0.8111, 0]], "relaxed_in": "r²SCAN", "starting_structure": "a calculated one from the Materials Project"}, "values": {"host_band_gap_eV": 9.14, "stable_charges": [1, 0, -1, -3], "further_charges_may_be_stable": true, "transition_levels": [{"charges": "+1/0", "above_valence_band_eV": 0.96, "below_conduction_band_eV": 8.18}, {"charges": "0/-1", "above_valence_band_eV": 4.14, "below_conduction_band_eV": 5.0}, {"charges": "-1/-3", "above_valence_band_eV": 8.45, "below_conduction_band_eV": 0.69}]}, "ground_state": {"method": "r²SCAN", "program": "our DFT code", "energy_above_hull_meV_per_atom": 15, "magnetic_order": "none"}, "notes_on_the_results": {"notes": ["VASP then ran HSE06 on seven of the defect's structures and on the perfect cell, with the atoms held. Those are the states that were stable in r²SCAN or might become so, and the hybrid hasn't tested any other charge. The valence-band top is the perfect cell's highest level, moved by r²SCAN's step from its k-point to the true top, and the gap of 9.1 eV is HSE06's by our DFT code.", "The study in r²SCAN has these doubts. At a charge of +2, but for the move of the valence-band top to HSE06's, holes are bound hardly more deeply than in the perfect crystal, if at all, and may lie on the host. So that charge isn't counted. Whether a charge more positive than +1 is stable isn't known, since that turns on an energy that this method can't give. The hybrid ran only on its structures, so a level beside a charge of +2 isn't settled here either.", "As the Fermi level rises through the gap, the defect's charge goes from +1 to 0, then −1, then −3. (+1/0) lies 0.96 eV above the valence-band top and 8.18 eV below the conduction-band bottom. (0/−1) lies 4.14 eV above the valence-band top and 5.00 eV below the conduction-band bottom. (−1/−3) lies 8.45 eV above the valence-band top and 0.69 eV below the conduction-band bottom. It takes more than one electron at once (negative U), and there the charge −2 lies 0.66 eV higher.", "Counting from the valence-band top, the study from r²SCAN's energies, in the same gap, has (+2/+1) at 0.17 eV; (+1/0) at 1.61 eV; (0/−1) at 4.14 eV; (−1/−3) at 8.42 eV. Not all of that study's levels are settled.", "At a charge of −1, it has 4 O at 1.89 to 2.02 Å, where Be had 4 O at 1.61 to 1.67 Å. At a charge of 0, with one unpaired electron and 78% of the atoms' spin on one Cu, it has 4 O at 1.87 Å, where Be had 4 O at 1.61 to 1.67 Å. At a charge of −3, it has 3 O at 1.94 to 2.27 Å and 3 Be at 2.12 to 2.17 Å, where Be had 4 O at 1.61 to 1.67 Å (of which 1 O is now 2.40 Å away), and lies 0.5 Å off the site, and one O atom has moved 0.9 Å away from the defect's site. At a charge of +1, with two unpaired electrons and 53% of the atoms' spin on one Cu, it has 4 O at 1.80 to 1.85 Å, where Be had 4 O at 1.61 to 1.67 Å.", "HSE06 often makes so wide a gap too narrow, by a few tenths of an eV or, in the widest, by over 2 eV, so levels may lie further from one edge or both than is given, and one just inside the true gap may be missed.", "The remaining notes are on the crystal's structure and ground state.", "The crystal lies 15 meV per atom above another structure of this formula, a measured one (COD 9008861) in space group P6_3mc."]}, "run_times": {"this_property": ["Our DFT code, r²SCAN single point (8 atoms, 160 k-points): 4 s on 4 vCPUs (AMD EPYC).", "Our DFT code, HSE06 single point with band energies (8 atoms, 108 k-points, bands at 1 k-point): 7 s on 16 vCPUs (AMD EPYC).", "Our DFT code, r²SCAN single point with band energies (8 atoms, 539 k-points, bands at 4 k-points): 5 s on 4 vCPUs (AMD EPYC).", "Our DFT code, r²SCAN DFPT Γ-point phonons, permittivity and Born charges with their ground state (8 atoms, 160 k-points, further k-points of its own for the field's response): 12 s on 4 vCPUs (AMD EPYC).", "pydefect, finite-size charge corrections, 41 runs: 2 to 5 s each on 4 vCPUs, summing to 96 s.", "Its runs, timed or not, include those on the perfect crystal, and the semilocal search for the defect's structures."]}}